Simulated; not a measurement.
{"formula": "Be2(BO3)F", "space_group": "R-3c", "property": "Bader charges", "method": {"name": "r²SCAN, with Bader's analysis of the density", "program": "our DFT code", "known_error": "In our tests on over 100 crystals, our DFT code's and VASP's mean charges of an element differed by 0.01 e in the median, and by about 0.3 e at most, in perchlorates, where our DFT code's match a calculation with all the electrons."}, "notes": ["A Bader charge is not an oxidation state: in a salt it's usually smaller, and in an alloy it also counts how the atoms share the space.", "Our own script averages the atoms' charges, and gives any maximum of the density on a bond between two like atoms of a non-metal or metalloid to those atoms.", "The remaining notes are on the crystal's structure and ground state.", "The gap in r²SCAN is typically 20 to 30% too narrow, by our tests."], "structure": {"cell": {"a": 4.438, "c": 24.951}, "sites": [["Be", "12c", 0, 0, 0.0629], ["B", "6a", 0, 0, 0.25], ["O", "18e", 0.3087, 0, 0.25], ["F", "6b", 0, 0, 0]], "relaxed_in": "r²SCAN", "starting_structure": "a measured one from the Crystallography Open Database"}, "values": {"mean_charges_e": {"Be": 1.77, "B": 2.43, "O": -1.69, "F": -0.91}, "mean_basin_volumes_Å3": {"Be": 1.3, "B": 1.6, "O": 15.8, "F": 16.4}}, "ground_state": {"method": "r²SCAN", "program": "our DFT code", "energy_above_hull_meV_per_atom": 0, "magnetic_order": "none"}, "notes_on_the_results": {"notes": ["The basins leave out 4% of the cell, where the density is under 0.001 electrons per bohr³."]}, "run_times": {"this_property": ["Our DFT code, r²SCAN single point with Bader charges (14 atoms, 338 k-points): 13 s on 4 vCPUs (AMD EPYC)."]}}